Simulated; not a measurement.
{"formula": "Ba2MgIn2", "space_group": "C2/m", "property": "relaxed structure and formation energy", "method": {"name": "r²SCAN", "program": "dft", "known_error": "On alloys and other crystals with few anions or none in our tests, it missed measured formation enthalpies by 0.05 eV per atom and volumes by 1.5% on average. Its competing phases and elements may have used any of our builds. Put on one zero, their energies agreed within 0.13 meV per atom in nine of ten, but about one magnetic run in fifty ended in another state."}, "notes": ["A learned potential took the relaxation's first steps, and DFT finished it. No distortion of lower symmetry was looked for, except any that an order of spins or orbitals brings, so the crystal may be unstable against one.", "The hull is built from a list of measured and predicted phases of these elements, in the same method. Most of those were relaxed by a learned potential and then loosely by DFT, which in a few left the potential's cell as it was.", "The states at the Fermi level are averaged over about 0.1 eV.", "A label such as Ba1 counts that element's sites, in the structure's order.", "The formation energy is relative to bcc Ba, hcp Mg and tetragonal In.", "Our list of phases has no other structure of this formula, so none was compared."], "values": {"formation_energy_eV_per_atom": -0.46, "energy_above_hull_meV_per_atom": 35, "cohesive_energy_eV_per_atom": 2.58, "band_gap_eV": 0.0, "states_at_fermi_level_per_eV_per_atom": 0.69, "unenhanced_sommerfeld_coefficient_mJ_per_K2_per_mol_of_atoms": 1.64, "density_g_per_cm3": 4.8, "volume_Å3_per_atom": 36.59, "magnetic_order": "none", "dimensions_of_bonding": 3, "is_polar": false, "nearest_neighbours_Å": {"In–In": 2.87, "Mg–In": 3.02, "Ba–Mg": 3.58, "Ba–In": 3.64}, "neighbours": {"Ba1": "6 In at 3.64 to 3.79 Å, 2 Mg at 4.09 Å and 6 Ba at 4.26 to 4.56 Å", "Ba2": "4 Mg (2 at 3.58, 1 at 3.65 and 1 at 3.78 Å), 7 In (3 at 3.72, 2 at 3.84 and 2 at 3.94 Å) and 3 Ba (2 at 4.34 and 1 at 4.41 Å)", "Mg": "4 In (1 at 3.02, 2 at 3.07 and 1 at 3.19 Å) and 6 Ba at 3.58 to 4.09 Å", "In1": "1 In at 2.93 Å, 3 Mg (2 at 3.07 and 1 at 3.19 Å) and 6 Ba (1 at 3.66, 3 at 3.72 and 2 at 3.94 Å)", "In2": "1 In at 2.87 Å, 1 Mg at 3.02 Å and 7 Ba at 3.64 to 3.84 Å"}, "lowest_mixture_of_other_formulas": [{"formula": "BaMgIn", "space_group": "P4/nmm", "share_of_atoms": 0.6, "formation_energy_eV_per_atom": -0.439, "structure_is_from": "Alexandria"}, {"formula": "BaIn", "space_group": "Cmcm", "share_of_atoms": 0.4, "formation_energy_eV_per_atom": -0.579, "structure_is_from": "the Materials Project"}], "energy_above_that_mixture_meV_per_atom": 35}, "structure": {"cell": {"a": 12.191, "b": 5.38, "c": 12.513, "beta": 116.91}, "sites": [["Ba", "4i", 0.0876, 0, 0.3865], ["Ba", "4i", 0.3155, 0, 0.8292], ["Mg", "4i", 0.3604, 0, 0.1383], ["In", "4i", 0.0798, 0, 0.941], ["In", "4i", 0.3876, 0, 0.3902]], "relaxed_in": "r²SCAN", "before_relaxation": {"source": "a calculated one from the Alexandria database", "space_group": "C2/m", "cell": {"a": 12.251, "b": 5.398, "c": 12.552, "beta": 117.16}, "sites": [["Ba", "4i", 0.0872, 0, 0.3872], ["Ba", "4i", 0.3152, 0, 0.8281], ["Mg", "4i", 0.3615, 0, 0.1382], ["In", "4i", 0.08, 0, 0.9402], ["In", "4i", 0.3845, 0, 0.3894]]}}, "notes_on_the_results": {"notes": ["The relaxed crystal is itself among the listed phases, one from Alexandria.", "No lower state came from starting with parallel or opposed spins."]}, "run_times": {"relaxation_and_ground_state": ["The learned potential PET-MAD, first guess at the structure, which DFT may not use (10 atoms): 10 s on 4 vCPUs (AMD EPYC).", "r²SCAN single point, 3 runs (10 atoms): from 15 s (100 k-points, light settings) to 35 s (30 k-points, spin-polarised) on 4 vCPUs (AMD EPYC), summing to 66 s.", "r²SCAN single point, 7 runs (spin-polarised, light settings): from 10 s (10 atoms, 100 k-points) to 20 s (20 atoms, 60 k-points) on 16 vCPUs (AMD EPYC), summing to 1.8 min.", "r²SCAN relaxation, 2 runs (10 atoms): 16 s (288 k-points, 2 steps) and 21 s (120 k-points, 7 steps) on 16 vCPUs (AMD EPYC).", "r²SCAN single point with band energies (10 atoms, 128 k-points, bands at 183 k-points): 19 s on 16 vCPUs (AMD EPYC).", "Together these used 49 vCPU-minutes."]}}